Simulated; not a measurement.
{"formula": "RbY3F10", "space_group": "P6_3mc", "property": "relaxed structure and formation energy", "method": {"name": "r²SCAN", "program": "dft", "known_error": "On oxides and halides in our tests, it missed measured formation enthalpies by 0.07 eV per atom and volumes by 1% on average. Its competing phases and elements may have used any of our builds. Put on one zero, their energies agreed within 0.13 meV per atom in nine of ten, but about one magnetic run in fifty ended in another state."}, "notes": ["A learned potential took the relaxation's first steps, and DFT finished it. No distortion of lower symmetry was looked for, except any that an order of spins or orbitals brings, so the crystal may be unstable against one.", "The hull is built from a list of measured and predicted phases of these elements, in the same method. Most of those were relaxed by a learned potential and then loosely by DFT, which in a few left the potential's cell as it was.", "In our tests the cohesive energies of 22 transition metals missed by 0.4 eV per atom on average, and a compound carries its elements' errors in proportion.", "A label such as Rb1 counts that element's sites, in the structure's order.", "The formation energy is relative to bcc Rb, hcp Y (ferromagnetic in r²SCAN, unlike the real metal; the moments lower that metal by about 40 meV per Y atom) and F₂ molecules.", "The gap of a halide in r²SCAN is typically 25 to 35% too narrow, by our tests."], "structure": {"cell": {"a": 8.194, "c": 13.383}, "sites": [["Rb", "2a", 0, 0, 0], ["Rb", "2b", "1/3", "2/3", 0.2423], ["Y", "6c", 0.1742, 0.8258, 0.7486], ["Y", "6c", 0.4941, 0.5059, 0.9882], ["F", "2b", "1/3", "2/3", 0.0327], ["F", "2b", "1/3", "2/3", 0.6997], ["F", "6c", 0.1103, 0.8897, 0.2808], ["F", "6c", 0.184, 0.816, 0.9243], ["F", "6c", 0.2222, 0.7778, 0.451], ["F", "6c", 0.4801, 0.5199, 0.8135], ["F", "12d", 0.0036, 0.3384, 0.6185]], "relaxed_in": "r²SCAN", "before_relaxation": {"source": "a measured one from the Crystallography Open Database", "space_group": "P6_3mc", "cell": {"a": 8.198, "c": 13.384}, "sites": [["Rb", "2a", 0, 0, 0], ["Rb", "2b", "1/3", "2/3", 0.2435], ["Y", "6c", 0.1736, 0.8264, 0.7494], ["Y", "6c", 0.4946, 0.5054, 0.9896], ["F", "2b", "1/3", "2/3", 0.0331], ["F", "2b", "1/3", "2/3", 0.7047], ["F", "6c", 0.1105, 0.8895, 0.2813], ["F", "6c", 0.1832, 0.8168, 0.9253], ["F", "6c", 0.2218, 0.7782, 0.4513], ["F", "6c", 0.4783, 0.5217, 0.8144], ["F", "12d", 0.0032, 0.3396, 0.6203]]}}, "values": {"formation_energy_eV_per_atom": -4.303, "energy_above_hull_meV_per_atom": 0, "cohesive_energy_eV_per_atom": 5.87, "band_gap_eV": 8.02, "gap_is_direct": true, "least_direct_gap_eV": 8.02, "density_g_per_cm3": 4.63, "volume_Å3_per_atom": 13.9, "magnetic_order": "none", "dimensions_of_bonding": 3, "is_polar": true, "nearest_neighbours_Å": {"Y–F": 2.2, "Rb–F": 2.8}, "neighbours": {"Rb1": "15 F (3 at 2.80 and 12 at 3.18 to 3.33 Å)", "Rb2": "16 F (4 at 2.81, 6 at 3.20 and 6 at 3.21 Å)", "Y1 and Y2": "8 F at 2.20 to 2.36 Å [YF₈ square antiprism]", "F1, F4 and F6": "3 Y at 2.34 to 2.36 Å and 1 Rb at 2.80 to 2.81 Å", "F2": "3 Y at 2.35 Å", "F3, F5 and F7": "2 Y at 2.20 to 2.21 Å (145 to 152° apart) and 2 Rb at 3.18 to 3.33 Å"}, "shortest_distances_of_other_pairs_Å": {"Y–Y": 3.91}, "lowest_mixture_of_other_formulas": [{"formula": "RbY2F7", "space_group": "C2/m", "share_of_atoms": 0.714, "formation_energy_eV_per_atom": -4.209, "structure_is_by_analogy": true}, {"formula": "YF3", "space_group": "Pnma", "share_of_atoms": 0.286, "formation_energy_eV_per_atom": -4.486, "structure_is_from": "the Materials Project"}], "energy_above_that_mixture_meV_per_atom": -15}, "measured": ["Measured at an unlisted temperature: a = 8.198 Å and c = 13.384 Å (McMillen et al., Acta Crystallographica B, 2015; COD 2107297). The relaxed volume is 0.1% smaller. In the measured cell, the relaxed fractional coordinates put every atom within 0.06 Å of its measured place.", "Measured: volume 13.91 Å³/atom (293 K, diffraction)."], "notes_on_the_results": {"notes": ["Through its 8 F, each Y shares edges with 4 Y, and corners with 4 Y. That count leaves out Rb.", "Another structure of this formula, one built by analogy with a form of RbTb₃F₁₀, in space group Fm-3m, is level with the crystal, and has nearly the same volume.", "The relaxed crystal is itself among the listed phases, and the Materials Project or the COD lists a sample in its space group.", "No moments survive from a start with parallel spins.", "The band gap is direct, at Γ. The valence bands are as high at M, to within 0.01 eV."]}, "run_times": {"relaxation_and_ground_state": ["The learned potential PET-MAD, first guess at the structure, which DFT may not use (56 atoms): 9 s on 4 vCPUs (Intel Xeon).", "r²SCAN single point, 2 runs (56 atoms): 41 s (18 k-points, spin-polarised) and 43 s (75 k-points) on 16 vCPUs (Intel Xeon).", "r²SCAN relaxation (56 atoms, 18 k-points, 4 steps): 20 s on 16 vCPUs (Intel Xeon).", "r²SCAN single point with band energies, 2 runs (56 atoms, 18 k-points): 21 s (bands at 13 k-points) and 52 s (bands at 34 k-points) on 16 vCPUs (Intel Xeon).", "Together these used 48 vCPU-minutes."]}}